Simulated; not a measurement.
{"film": "amorphous Ga–Zn oxide (Ga:Zn = 1:1)", "defect": "one H in an oxygen vacancy", "method": "Plane-wave PAW DFT in VASP 6.6.1, with the potentials In_d, Ga_d_GW, Zn, O and H, at 450 eV, in a periodic amorphous cell of about 72 metal atoms, made self-consistent at the one k-point (¼, ¼, ¼). Each run begins with a rough one in PBEsol, which in a charged cell gives a BRMIX warning, as it starts from neutral atoms. Every run is a single point at a structure that r²SCAN relaxed in our DFT code, in a cell that a learned potential had quenched. A defect's structure is a minimum from a search about one site. It needn't be the lowest there, nor its charge the stable one. The cell has one defect for about 100 O, and a uniform background cancels any charge. Its O are matched to the perfect film's by the least movement, which also names any vacant site, and a distance from the defect is from the nearest of that site and its H. r²SCAN and LAK are meta-GGAs, and HSE06 is a screened hybrid. A quadrupole coupling, as NMR sees it, is C_Q = eQV_zz/h, where V_zz is the largest principal value in size of the electric field gradient at the nucleus, with the atoms at rest and no spin. η is that tensor's asymmetry, from 0 to 1, and near 1 the sign of C_Q means little. Q is 2.85783 for ²H, −25.58 for ¹⁷O, 772 for ¹¹⁵In, 107 for ⁷¹Ga and 122 for ⁶⁷Zn, in mb (Pyykkö, Mol. Phys. 116, 1328, 2018), the last good to 8%. The cores are frozen, so their polarisation is left out. The atoms described are any H, any hydroxyl's O, the nearest metal to any H on metal and, where electrons are trapped, the nearby metal or pair of metals whose spheres gain most s electrons in r²SCAN. Beside an H, those must also match the metals that hold the electrons in our DFT code. If that leaves no O or no metal, the most changed one is added, which is that within 4 Å whose 1s level the defect moves most, up or down. In, Ga and Zn count as bonded to O within 2.65, 2.35 and 2.5 Å, and to H within 2.45, 2.2 and 2.25, and H to O within 1.3.", "film's_making": "The film is modelled by 8 cubic, periodic and stoichiometric cells of 162 atoms, with no surface and no hydrogen of their own. A learned potential cooled each from a melt, at 10 K/ps from 1,900 to 700 K, at no pressure. r²SCAN relaxed the cells to zero pressure, though a cube keeps a shear stress of about 1 GPa, and aged them: it put a vacancy (neutral, and +2) or a proton at each O, or a hydride beside each metal atom, relaxed, undid that and relaxed again, and kept any form that was over 0.04 eV lower with no O–O or metal–metal bond. A wider search can still find lower ones. A sputtered or ALD film isn't made so, and its structure may differ.", "known_errors": "Against PySCF's r²SCAN with all electrons in 11 small molecules, the gradients at In, Ga and Zn were on average 10 to 12% too small with the usual potentials, and 2 to 4% with semicore ones, which free the next s and p shells. With either they were about 4% too small at O, and 3% too large at H. In four cells of amorphous InGaZnO₄, semicore potentials raised In's by 10%, Ga's by 9% and Zn's by 4%. No value here is corrected for that. In five defects' cells with the usual potentials, a cutoff of 600 eV or four k-points moved an element's in r²SCAN by under 1% on average. No larger cell was tried, and no second code has repeated a film.", "lab_check": "Against seven measured couplings of Zn, Ga and O in crystalline oxides and hydroxides, r²SCAN's median miss was 20%, which misses our bar of 15%, LAK's 20% and HSE06's 18%. r²SCAN's were 20 to 26% too small at three Ga, 43% at the one Zn, and up to 17% too large at three O. With semicore potentials, which we tried afterwards, its median miss was 18%. We found none at In or H, or in a film.", "series": "Quadrupole couplings: single H atoms in oxygen vacancies in amorphous Ga–Zn oxide (Ga:Zn = 1:1)", "cell": {"name": "cell 1, site 138", "atoms_with_no_defect": "Ga36 Zn36 O90", "side_Å": 12.61, "film's_density_g/cm³": 5.17}, "charge": "+1", "hydrogen_is": "H on metal", "metals_about_the_vacant_site_in_the_perfect_film": "Ga2Zn2", "atoms_within_4_Å_of_the_defect_or_described_below,_by_their_numbers_in_this_cell,_xyz_in_Å": "the vacant site: -0.22 0.32 -0.04; H 161: 0.00 0.00 0.00; Zn 63: -1.28 -0.38 -1.02; Zn 65: 0.07 -0.64 1.62; O 117: -2.91 0.59 -0.27; O 74: -1.55 -2.27 -0.49; O 123: 1.77 2.29 0.00; Zn 39: 2.78 0.57 0.63; O 99: 1.77 0.22 2.31; O 136: -1.80 -0.15 2.41; O 135: 0.77 -2.53 1.53; Ga 23: 0.84 2.81 -1.49; O 87: -0.97 2.85 -1.66; Ga 13: -2.93 1.01 1.51; O 114: -1.36 -0.11 -3.09; O 100: -2.05 2.60 1.71; O 98: 3.20 -0.12 -1.32; Zn 70: -1.88 3.48 -0.07; Zn 43: -0.46 -3.65 0.34; O 126: 1.01 1.85 -3.17; Zn 37: 2.59 -2.67 0.69", "about_this_form": ["The film doesn't go back once this defect is undone, so its changes include a lasting rearrangement."], "nuclei": [{"nucleus": "²H of atom 161", "is": "an H on metal", "neighbours_(and_how_many_O_each_metal_has)": "Zn at 1.68 Å (3 O), Zn at 1.75 Å (3 O); nearest O at 2.79 and 2.90 Å", "C_Q_MHz": {"r²SCAN": 0.053, "LAK": 0.055, "HSE06": 0.056}, "η": {"r²SCAN": 0.49, "LAK": 0.48, "HSE06": 0.49}}, {"nucleus": "¹⁷O of atom 126", "is": "the most changed O within 4 Å", "neighbours_(and_how_many_O_each_metal_has)": "Ga at 1.89 Å (4 O), Ga at 1.94 Å (4 O), Zn at 2.05 Å (5 O), Ga at 2.26 Å (5 O)", "from_the_defect_Å": 3.7, "in_the_perfect_film": "Ga at 1.85 Å (4 O), Ga at 1.87 Å (4 O), Zn at 1.98 Å (5 O)", "moved_from_there_Å": 0.67, "in_the_perfect_film_in_r²SCAN": {"C_Q_MHz": -5.19, "η": 0.85}, "C_Q_MHz": {"r²SCAN": -3.88, "LAK": -3.7, "HSE06": -4.05}, "η": {"r²SCAN": 0.29, "LAK": 0.32, "HSE06": 0.28}}, {"nucleus": "⁶⁷Zn of atom 63", "is": "the nearest metal to an H on metal", "neighbours": "O at 1.98, 2.04 and 2.09 Å; H at 1.68 Å; nearest metal Zn at 2.98 Å", "from_the_defect_Å": 1.6, "in_the_perfect_film": "O at 1.92, 1.96, 2.00 and 2.16 Å; nearest metal Ga at 2.84 Å", "moved_from_there_Å": 0.43, "in_the_perfect_film_in_r²SCAN": {"C_Q_MHz": 26.1, "η": 0.43}, "C_Q_MHz": {"r²SCAN": 8.1, "LAK": 8.2, "HSE06": 8.5}, "η": {"r²SCAN": 0.25, "LAK": 0.24, "HSE06": 0.25}}], "other_atoms_within_4_Å": {"columns": "the atom (and its neighbours), its distance from the defect in Å, C_Q in MHz in the perfect film in r²SCAN, the same here in r²SCAN, LAK and HSE06, and η here in r²SCAN", "rows": ["Zn 65 (3 O and 1 H, was 4 O) 1.75 29.2 8.4 8.4 8.3 0.87", "O 117 (Ga2Zn) 2.71 4.68 5.52 5.13 5.73 0.32", "O 74 (GaZn2) 2.80 5.72 5.66 5.21 5.87 0.08", "O 123 (Ga2Zn) 2.81 6.08 6.03 5.65 6.24 0.61", "Zn 39 (5 O) 2.91 15.8 -16.3 -16.6 -17.0 0.85", "O 99 (Zn4) 2.92 1.50 1.86 1.76 1.89 0.29", "O 136 (Ga2Zn) 2.95 5.73 6.01 5.62 6.23 0.36", "O 135 (GaZn3) 3.06 -1.87 -1.88 1.93 -2.01 1.00", "Ga 23 (4 O) 3.07 -19.9 -25.0 -25.0 -26.0 0.15", "O 87 (GaZn2) 3.10 -4.60 3.97 3.79 4.07 0.57", "Ga 13 (4 O) 3.19 24.6 20.4 20.4 21.3 0.46", "O 114 (Ga2Zn) 3.28 6.06 6.64 6.24 6.82 0.59", "O 100 (Ga2Zn) 3.41 4.98 5.14 4.75 5.33 0.38", "O 98 (Ga2Zn2) 3.47 -3.47 -3.39 -3.20 -3.50 0.53", "Zn 70 (4 O) 3.57 -18.1 15.1 15.2 15.4 0.68", "Zn 43 (4 O) 3.69 14.6 -15.9 -16.1 -16.6 0.43", "Zn 37 (4 O) 3.78 15.5 14.3 14.7 14.6 0.51"]}, "run_times": ["r²SCAN ground state, with core levels and field gradients, in VASP, 2 runs (162 atoms): 524 to 800 s each on 16 vCPUs (AMD EPYC).", "LAK ground state, with core levels and field gradients, in VASP (162 atoms): 502 s on 16 vCPUs (Intel Xeon).", "HSE06 ground state, with core levels and field gradients, in VASP (162 atoms): 3,770 s on 16 vCPUs (AMD EPYC)."]}